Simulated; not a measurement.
{"material": "amorphous SiO₂/largely crystalline HfO₂ with an oxide layer of Mo, at 10.9×10¹⁴ cations/cm²", "family": "thinner and thicker dipole layers between amorphous silica and largely crystalline hafnia", "design": {"dopant": "Mo", "codopant": null, "share": 50, "cations": 12}, "added_cations_1e14_per_cm2": {"Mo": 10.88}, "method": "Learned potentials made this structure. NEP89 quenched the two films, and PET-MAD relaxed them, and then, with every mass set to 25 u, melted the middle of the stack at 5000 K, held it at 3200 K for 4.5 ps, cooled it to 1400 K in 9 ps and then to 100 K, and relaxed it. r²SCAN at 500 eV (PAW, Γ point, dipole correction) then relaxed it for up to 12 steps, towards 0.12 eV/Å. Atoms tagged 0 stayed where the potentials put them, and those tagged 2 moved as one body. The undoped stacks' and crystalline oxides' values were calculated beforehand in the DFT code, with the same PAW files. A threshold shift is the vacuum step of a blank, which is the same stack with a layer of HfO₂, less this stack's. The blank's layer has as many cations as this one. What HSE06 adds to the blank is taken from a blank with eight. No cell was tested for whether bonds still join the silica to the hafnia.", "check_against_measurements": "At this dose the method failed its check. With La, Al and Y, mean shifts from the blank were 0.37 V off, where predicting no shift gives 0.29, though the three came out in the measured order. From the stack with no layer, which wasn't the check's zero, they were 0.20 V off. The measured values were interpolated or scaled from other doses, and the other elements and quantities are unchecked at this one. No measured shift was compared for Mo.", "limits": "There is no silicon channel, gate metal or fixed charge, and the layer was put at the interface by hand. The potentials have no explicit long-range electrostatics. PET-MAD's energies favour large dipoles more than r²SCAN's do, so it probably exaggerates differences between layers. The slab's free faces can set its gap. The melt's height is fixed by an assumed volume for each oxide, which the added thickness mostly repeats.", "note": "This is one small glass. Its step scatters from glass to glass by 0.6 to 1.2 V, depending on the layer, so only the mean of many is a prediction. A state's shares are as the DFT code divides it among the atoms, and another division would give other shares.", "zero_of_the_shifts": "The blank only adds HfO₂ to HfO₂, which should shift nothing, yet its vacuum step lies 0.41 ± 0.05 V from that of the stack with no layer, for an unknown cause. So the zero of these shifts is unsure by about that much, and those from the blank were mostly more negative than the measured ones.", "threshold_shift_of_all_cells_V": {"mean": -0.455, "standard_error": 0.092, "cells": 126, "mean_from_the_stack_with_no_layer": -0.041}, "r2SCAN": {"vacuum_step_hafnia_less_silica_eV": -0.694, "slab_gap_eV": 1.367, "highest_filled_state_shares": {"O": 0.94, "Si": 0.0, "Hf": 0.06, "Mo": 0.0}, "lowest_empty_state_shares": {"O": 0.39, "Si": 0.0, "Hf": 0.0, "Mo": 0.61}, "threshold_shift_V": -1.33, "largest_force_left_eV_per_angstrom": 0.084, "dopants": {"Mo": {"effective_coordination_number": 4.08, "oxygen_bond_angstrom": 1.795, "share_of_its_oxygens_on_Si": 0.27, "share_of_its_oxygens_on_Hf": 0.35}}, "Si_O_Si_bridges": 42, "oxygens_on_one_Si": 13, "O_O_bonds": 0}, "structure_from_the_learned_potentials": {"cell_angstrom": [10.5, 10.5, 33.0], "elements": "O Si Si Si O O O Si O O O O O O O Si O O Si Si O O Si O O Si O O Si O Si O Si O Si O O O Si O O O O O Si Si O O O Si O O O O Si O O Si O O O O O Si O Si O Si Si Si O O O O O Hf O Hf O O Hf Hf Hf Hf Hf O O O Hf O O O O Hf O Hf O O O O O O O O O O O O O Hf O Hf Hf O Hf Hf O O O O Hf Hf O O O Hf O O Hf O Hf Hf Hf O O O Hf O O O O Hf O O O O O O O Mo O Mo O O O O Mo O O Mo O Mo O Mo O O O O Mo O Mo O O O O O O Mo Mo O O Mo O O O O O O O O O Mo", "tags": "111010100110101011000100100011101000011111101111011010101000010100111010111121111111212121222221221212221222122122211111211122211122221122122121111111111111111111111111111111111111111111111111", "positions_angstrom": [[5.91, 9.002, 13.885], [6.377, 9.143, 10.542], [5.321, 6.495, 12.22], [6.634, 8.382, 7.513], [6.327, 7.678, 18.295], [3.826, 2.789, 8.828], [7.743, 9.628, 11.294], [9.465, 2.589, 8.281], [0.504, 2.255, 7.817], [9.824, 8.022, 10.987], [5.867, 7.776, 11.195], [0.215, 10.23, 7.774], [8.374, 8.06, 13.338], [9.564, 5.928, 6.093], [5.287, 10.334, 10.809], [0.152, 10.073, 6.139], [10.368, 3.501, 11.854], [7.89, 3.914, 10.952], [8.408, 1.641, 5.844], [4.251, 2.934, 7.288], [5.741, 6.997, 7.515], [3.398, 5.105, 17.567], [5.97, 5.375, 7.436], [7.142, 5.053, 6.372], [2.124, 3.821, 10.512], [5.689, 0.572, 6.106], [8.088, 7.968, 6.97], [10.138, 7.206, 8.404], [9.039, 2.849, 11.242], [3.849, 0.129, 13.087], [7.112, 5.134, 10.268], [8.391, 1.663, 7.479], [2.871, 2.457, 10.094], [6.766, 9.087, 8.955], [2.854, 0.858, 6.152], [1.548, 0.157, 5.479], [4.211, 0.313, 5.436], [1.711, 1.28, 9.895], [9.748, 6.79, 9.931], [7.131, 7.597, 15.745], [3.836, 1.997, 11.302], [7.929, 0.651, 14.614], [0.297, 5.676, 10.438], [4.683, 4.481, 6.989], [8.937, 8.864, 12.041], [7.007, 7.78, 14.153], [9.719, 5.75, 15.126], [9.364, 2.157, 9.82], [3.076, 2.492, 6.226], [4.774, 0.872, 11.935], [5.843, 5.371, 11.188], [6.43, 4.784, 8.871], [8.198, 6.314, 10.007], [9.149, 4.119, 7.884], [4.672, 4.434, 16.836], [2.651, 0.53, 7.762], [6.328, 6.481, 13.513], [9.586, 7.378, 6.87], [9.504, 0.503, 5.445], [8.792, 3.213, 5.445], [6.974, 1.133, 5.255], [5.93, 5.467, 16.86], [6.045, 9.573, 6.6], [6.893, 6.738, 17.097], [5.433, 1.809, 7.142], [8.686, 4.574, 6.39], [8.512, 1.783, 12.307], [7.409, 1.686, 13.467], [0.992, 4.566, 11.388], [1.196, 0.878, 8.396], [5.977, 1.508, 12.781], [10.424, 8.464, 5.973], [8.475, 0.035, 24.15], [4.492, 0.325, 17.736], [1.333, 2.641, 24.092], [8.3, 6.871, 22.301], [10.145, 1.29, 25.93], [2.944, 4.143, 23.644], [4.918, 7.908, 23.945], [8.515, 5.244, 23.586], [4.879, 1.543, 22.442], [9.988, 3.817, 23.53], [10.19, 9.594, 23.757], [6.888, 9.605, 23.671], [6.645, 5.069, 27.318], [6.813, 0.726, 22.044], [4.896, 9.021, 27.683], [5.016, 2.67, 24.116], [4.896, 7.653, 26.212], [2.91, 5.534, 22.173], [3.14, 3.819, 25.732], [6.644, 6.537, 25.924], [10.148, 3.819, 25.735], [10.144, 5.068, 27.321], [3.143, 1.29, 25.927], [9.975, 6.788, 19.45], [4.892, 3.772, 27.683], [1.397, 9.018, 27.684], [2.98, 8.007, 22.166], [10.144, 6.538, 25.928], [5.052, 10.488, 23.813], [1.397, 3.771, 27.695], [1.394, 0.961, 27.745], [8.394, 0.964, 27.744], [3.231, 2.772, 22.228], [8.391, 6.216, 27.742], [6.652, 3.817, 25.735], [4.896, 0.962, 27.737], [4.769, 5.165, 23.787], [4.895, 2.403, 26.211], [6.652, 9.066, 25.729], [1.656, 1.382, 22.427], [1.394, 7.653, 26.209], [1.394, 6.214, 27.742], [8.395, 7.655, 26.21], [1.313, 6.774, 22.373], [8.317, 2.801, 24.105], [7.178, 2.428, 19.456], [1.46, 6.781, 20.09], [3.308, 0.256, 22.125], [10.145, 10.315, 27.315], [3.285, 9.338, 23.617], [10.234, 0.617, 22.334], [5.089, 8.223, 20.718], [3.146, 6.539, 25.928], [6.647, 10.318, 27.314], [10.147, 9.067, 25.728], [0.693, 3.188, 21.728], [6.639, 4.231, 23.649], [8.456, 7.968, 24.008], [1.394, 2.406, 26.219], [8.397, 2.407, 26.217], [3.144, 10.314, 27.314], [8.4, 3.773, 27.693], [1.556, 10.473, 23.934], [1.238, 7.921, 24.066], [3.144, 5.067, 27.319], [6.648, 1.289, 25.924], [1.249, 0.731, 14.713], [4.896, 6.215, 27.745], [8.398, 9.021, 27.685], [4.605, 6.641, 22.315], [3.144, 9.066, 25.727], [10.305, 8.628, 21.877], [4.78, 1.566, 20.137], [3.763, 8.809, 15.488], [4.285, 5.959, 20.12], [6.322, 3.145, 21.924], [1.973, 8.743, 13.546], [7.673, 2.075, 21.072], [7.074, 1.276, 17.164], [5.435, 1.454, 18.521], [1.056, 5.194, 23.703], [3.303, 7.708, 18.311], [8.126, 7.301, 20.146], [4.218, 4.07, 15.335], [1.209, 2.307, 15.881], [1.902, 3.245, 14.513], [8.383, 6.294, 17.598], [9.812, 5.264, 16.722], [8.844, 0.59, 20.272], [2.988, 4.887, 14.064], [7.414, 2.975, 14.51], [6.596, 8.525, 19.961], [9.674, 4.75, 19.165], [6.544, 5.944, 22.187], [4.024, 7.504, 12.745], [10.017, 6.076, 21.49], [2.972, 6.228, 19.02], [9.886, 1.543, 16.235], [0.606, 9.654, 14.159], [1.336, 0.356, 20.402], [6.568, 10.16, 19.37], [1.622, 5.155, 12.746], [0.529, 3.848, 16.694], [5.079, 3.071, 17.673], [4.265, 5.158, 12.874], [8.158, 2.05, 16.033], [4.045, 8.953, 13.841], [10.391, 8.806, 15.42], [2.388, 1.899, 16.977], [0.369, 3.586, 19.925], [0.13, 2.18, 19.023], [10.166, 8.875, 19.247], [10.001, 9.916, 12.706], [2.66, 6.243, 14.977], [0.43, 6.401, 17.578], [7.258, 8.7, 21.856], [8.904, 3.251, 21.487], [8.458, 3.702, 16.715], [1.899, 4.241, 19.445], [10.29, 10.086, 20.578]]}, "structure_after_r2SCAN": {"cell_angstrom": [10.5, 10.5, 33.0], "elements": "O Si Si Si O O O Si O O O O O O O Si O O Si Si O O Si O O Si O O Si O Si O Si O Si O O O Si O O O O O Si Si O O O Si O O O O Si O O Si O O O O O Si O Si O Si Si Si O O O O O Hf O Hf O O Hf Hf Hf Hf Hf O O O Hf O O O O Hf O Hf O O O O O O O O O O O O O Hf O Hf Hf O Hf Hf O O O O Hf Hf O O O Hf O O Hf O Hf Hf Hf O O O Hf O O O O Hf O O O O O O O Mo O Mo O O O O Mo O O Mo O Mo O Mo O O O O Mo O Mo O O O O O O Mo Mo O O Mo O O O O O O O O O Mo", "tags": "111010100110101011000100100011101000011111101111011010101000010100111010111121111111212121222221221212221222122122211111211122211122221122122121111111111111111111111111111111111111111111111111", "positions_angstrom": [[6.048, 9.281, 13.786], [6.468, 9.31, 10.544], [5.432, 6.706, 12.258], [6.634, 8.382, 7.513], [6.317, 8.201, 18.255], [3.826, 2.789, 8.828], [7.875, 9.828, 11.193], [9.465, 2.589, 8.281], [0.504, 2.255, 7.817], [9.847, 8.099, 10.947], [6.016, 7.958, 11.247], [0.215, 10.23, 7.774], [8.476, 8.322, 13.305], [9.564, 5.928, 6.093], [5.382, 10.498, 10.865], [0.152, 10.073, 6.139], [10.364, 3.631, 11.852], [7.847, 3.964, 10.984], [8.408, 1.641, 5.844], [4.251, 2.934, 7.288], [5.741, 6.997, 7.515], [3.401, 5.796, 17.506], [5.97, 5.375, 7.436], [7.142, 5.053, 6.372], [2.079, 3.844, 10.43], [5.689, 0.572, 6.106], [8.088, 7.968, 6.97], [10.138, 7.206, 8.404], [9.045, 2.942, 11.253], [3.985, 0.37, 13.204], [7.107, 5.192, 10.265], [8.391, 1.663, 7.479], [2.852, 2.48, 10.08], [6.766, 9.087, 8.955], [2.854, 0.858, 6.152], [1.548, 0.157, 5.479], [4.211, 0.313, 5.436], [1.712, 1.279, 9.895], [9.759, 6.84, 9.931], [7.225, 7.965, 15.728], [3.81, 2.084, 11.31], [7.825, 1.038, 14.739], [0.337, 5.764, 10.434], [4.683, 4.481, 6.989], [9.04, 9.045, 11.969], [7.111, 8.065, 14.13], [9.743, 6.243, 15.13], [9.36, 2.225, 9.84], [3.076, 2.492, 6.226], [4.837, 1.054, 11.971], [5.87, 5.573, 11.18], [6.43, 4.784, 8.871], [8.224, 6.335, 9.996], [9.149, 4.119, 7.884], [4.651, 4.966, 16.921], [2.651, 0.53, 7.762], [6.451, 6.722, 13.542], [9.586, 7.378, 6.87], [9.504, 0.503, 5.445], [8.792, 3.213, 5.445], [6.974, 1.133, 5.255], [5.969, 5.919, 16.903], [6.045, 9.573, 6.6], [6.917, 7.206, 17.127], [5.433, 1.809, 7.142], [8.686, 4.574, 6.39], [8.571, 1.907, 12.378], [7.415, 1.992, 13.493], [1.024, 4.636, 11.352], [1.196, 0.878, 8.396], [6.014, 1.835, 12.736], [10.424, 8.464, 5.973], [8.327, 0.533, 24.195], [4.472, 0.871, 17.724], [1.173, 3.139, 24.092], [8.162, 7.365, 22.326], [9.996, 1.791, 25.963], [2.822, 4.627, 23.675], [4.795, 8.417, 23.956], [8.399, 5.741, 23.596], [4.759, 2.034, 22.497], [9.846, 4.292, 23.569], [10.048, 10.106, 23.801], [6.752, 10.098, 23.71], [6.496, 5.57, 27.351], [6.694, 1.214, 22.084], [4.747, 9.522, 27.716], [4.863, 3.183, 24.151], [4.747, 8.154, 26.245], [2.788, 6.023, 22.212], [2.991, 4.319, 25.765], [6.495, 7.038, 25.957], [9.999, 4.319, 25.768], [9.995, 5.568, 27.354], [2.993, 1.79, 25.96], [9.838, 7.228, 19.47], [4.742, 4.273, 27.716], [1.248, 9.518, 27.717], [2.85, 8.499, 22.183], [9.994, 7.038, 25.961], [4.919, 10.991, 23.866], [1.247, 4.272, 27.728], [1.244, 1.461, 27.778], [8.245, 1.465, 27.777], [3.107, 3.252, 22.269], [8.242, 6.716, 27.775], [6.502, 4.317, 25.768], [4.746, 1.463, 27.77], [4.635, 5.674, 23.825], [4.746, 2.904, 26.244], [6.503, 9.567, 25.762], [1.53, 1.854, 22.442], [1.245, 8.153, 26.243], [1.244, 6.715, 27.775], [8.246, 8.155, 26.243], [1.186, 7.257, 22.409], [8.16, 3.308, 24.147], [7.089, 2.965, 19.533], [1.344, 7.16, 20.09], [3.195, 0.745, 22.158], [9.995, 10.815, 27.348], [3.152, 9.831, 23.647], [10.08, 1.132, 22.369], [4.998, 8.71, 20.701], [2.997, 7.039, 25.961], [6.498, 10.819, 27.347], [9.998, 9.568, 25.761], [0.626, 3.656, 21.615], [6.508, 4.738, 23.694], [8.292, 8.469, 24.029], [1.245, 2.906, 26.252], [8.247, 2.908, 26.25], [2.994, 10.815, 27.347], [8.25, 4.273, 27.727], [1.424, 10.967, 23.954], [1.102, 8.409, 24.091], [2.994, 5.568, 27.352], [6.499, 1.79, 25.958], [1.129, 1.092, 14.694], [4.747, 6.715, 27.778], [8.249, 9.522, 27.718], [4.474, 7.133, 22.352], [2.995, 9.567, 25.76], [10.17, 9.138, 21.929], [4.671, 2.039, 20.176], [4.109, 8.845, 15.555], [4.176, 6.456, 20.153], [6.203, 3.636, 21.979], [2.116, 9.078, 13.78], [7.578, 2.57, 21.146], [7.005, 1.887, 17.217], [5.374, 1.98, 18.586], [0.906, 5.671, 23.695], [3.179, 8.334, 18.476], [7.979, 7.73, 20.166], [4.232, 4.486, 15.435], [1.158, 2.668, 15.894], [1.998, 3.489, 14.54], [8.406, 6.751, 17.651], [9.844, 5.738, 16.719], [8.763, 1.134, 20.275], [3.037, 5.129, 14.066], [7.467, 3.367, 14.416], [6.508, 9.028, 19.969], [9.746, 5.167, 19.13], [6.409, 6.444, 22.229], [4.152, 7.769, 12.752], [9.883, 6.608, 21.487], [2.894, 6.782, 19.037], [9.838, 2.018, 16.259], [0.643, 9.968, 14.14], [1.229, 0.775, 20.47], [6.474, 10.676, 19.382], [1.744, 5.237, 12.652], [0.544, 4.283, 16.603], [4.959, 3.637, 17.83], [4.371, 5.423, 12.944], [8.107, 2.539, 16.035], [4.174, 9.159, 13.908], [10.323, 9.182, 15.368], [2.288, 2.192, 17.013], [0.487, 4.009, 19.812], [0.238, 2.582, 18.942], [10.038, 9.314, 19.313], [10.175, 10.069, 12.57], [2.555, 6.513, 14.857], [0.433, 6.871, 17.567], [7.168, 9.225, 21.841], [8.795, 3.726, 21.611], [8.467, 4.206, 16.64], [2.026, 4.644, 19.336], [10.155, 10.564, 20.618]]}, "run_times": ["melt and quench of 2 cells with the learned potential PET-MAD, 64 runs (192 atoms): 2,609 to 7,186 s each on 4 vCPUs (AMD EPYC, Intel Xeon).", "r²SCAN relaxation, 127 runs (192 atoms): 134 to 1,825 s each on 16 vCPUs (AMD EPYC, Intel Xeon).", "HSE06 single point, 4 runs (192 atoms): 673 to 874 s each on 16 vCPUs (AMD EPYC)."]}